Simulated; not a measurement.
{"formula": "AgIn2SbTe2", "space_group": "Cmc2_1", "property": "point defect", "of": {"defect": "Sb vacancy"}, "method": {"name": "HSE06 supercell at one k-point, with the atoms held where r²SCAN+rVV10 left them after a search in PBEsol, and corrected for its size", "program": "VASP 6.6.1, with our DFT code for the band gap and the permittivities, and pydefect 0.10.1 for the correction", "known_error": "Seven anion vacancies' levels were 0.5 eV from measured ones on average."}, "notes": ["Charges from +3 to −1 were calculated, in a supercell of 48 atoms whose images lie 10.9 Å apart. There, at one mean-value k-point, away from Γ, VASP relaxed nine defect structures with PBEsol, and then, with r²SCAN+rVV10, the best at each charge that the defect held. A relaxation stops, often at its first step in the second functional, once it is predicted to gain under 4 meV more in the first or 8 meV in the second, and that gain is counted. One that runs out of steps may have up to 50 meV left. The size correction (after Kumagai and Oba) uses a static permittivity of 13.1 to 16.0 by axis, from our DFT code's perturbation theory with r²SCAN. That functional gives this crystal a direct gap of only 0.37 eV, so the permittivity is a rough one, from a coarse k-mesh that avoids the points of high symmetry.", "A shallow level's depth isn't the hybrid's own, since the model takes its mass and permittivity from the study in r²SCAN.", "The remaining notes are on the crystal's structure and ground state.", "r²SCAN+rVV10 puts Cu's and Ag's filled d levels too high, so such a compound's gap is typically 0.6 to 1.1 eV too narrow, and can close."], "structure": {"cell": {"a": 13.727, "b": 7.895, "c": 7.571}, "sites": [["Ag", "4a", 0, 0.1789, 0], ["In", "8b", 0.154, 0.3202, 0.4859], ["Sb", "4a", 0, 0.1376, 0.3532], ["Te", "8b", 0.168, 0.3369, 0.8666]], "relaxed_in": "r²SCAN+rVV10", "starting_structure": "a calculated one from the Alexandria database"}, "values": {"host_band_gap_eV": 0.47, "stable_charges": [0, -1], "transition_levels": [{"charges": "0/-1", "above_valence_band_eV": 0.07, "below_conduction_band_eV": 0.4, "kind": "shallow acceptor"}]}, "ground_state": {"method": "r²SCAN+rVV10", "program": "our DFT code", "energy_above_hull_meV_per_atom": 85, "magnetic_order": "none"}, "notes_on_the_results": {"notes": ["VASP then ran HSE06 on two of the defect's structures and on the perfect cell, with the atoms held. Those are the states that were stable in r²SCAN or might become so, and the hybrid hasn't tested any other charge. The valence-band top is the perfect cell's highest level, moved by r²SCAN's step from its k-point to the true top, and the gap of 0.5 eV is HSE06's by our DFT code. These values leave out spin–orbit coupling, which narrows the ground state's gap by 0.08 eV.", "As the Fermi level rises through the gap, the defect's charge goes from 0 to −1. (0/−1) is shallow: no deeper state of its hole was found, and a hydrogen-like model with a calculated band mass of 1 free-electron masses binds it by roughly 0.068 eV. No positive state was found to be stable in the gap.", "Counting from the valence-band top, the study from r²SCAN+rVV10's energies, in the same gap, has (0/−1) shallow, about 0.068 eV from the valence-band top by a hydrogen-like model.", "At a charge of −1, its 2 nearest Ag (at first 2.69 to 2.73 Å away) move about 0.4 Å outwards, and its 2 nearest In (at first 2.75 Å away) move about 0.7 Å inwards."]}, "run_times": {"this_property": ["Our DFT code, r²SCAN single point, 2 runs (12 atoms): 17 s (3×3×3 k-mesh) and 32 s (96 k-points) on 4 vCPUs (AMD EPYC).", "Our DFT code, r²SCAN single point with band energies (12 atoms, 72 k-points, bands at 76 k-points): 24 s on 16 vCPUs (AMD EPYC).", "Our DFT code, r²SCAN single point with band energies, 5 runs (12 atoms, 72 k-points): from 34 s (bands at 7 k-points) to 37 s (bands at 10 k-points) on 4 vCPUs (AMD EPYC), summing to 2.9 min.", "Our DFT code, HSE06 single point with band energies, 2 runs (12 atoms, 36 k-points): 3.8 min (bands at 4 k-points) and 5.8 min (bands at 3 k-points) on 16 vCPUs (Intel Xeon).", "Our DFT code, HSE06 single point (12 atoms, 36 k-points): 4.2 min on 16 vCPUs (Intel Xeon).", "Our DFT code, r²SCAN single point with band energies (12 atoms, 60 k-points, bands at 4 k-points): 22 s on 4 vCPUs (Intel Xeon).", "Our DFT code, r²SCAN DFPT permittivity and Born charges with their ground state (12 atoms, 3×3×3 k-mesh): 3.1 min on 16 vCPUs (AMD EPYC).", "Our DFT code, r²SCAN DFPT Γ-point phonons with their ground state (12 atoms, 3×3×3 k-mesh): 54 min on 16 vCPUs (Intel Xeon).", "pydefect, finite-size charge corrections, 9 runs: 2 to 3 s each on 4 vCPUs, summing to 22 s.", "Its runs, timed or not, include those on the perfect crystal, and the semilocal search for the defect's structures."]}}